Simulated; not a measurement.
{"formula": "Sr2Au4Sn3Sb", "space_group": "P-4m2", "property": "Mössbauer parameters", "of": {"nucleus": "197Au"}, "method": {"name": "r²SCAN", "program": "dft", "known_error": "Those of linear gold(I) were 11 to 38% too small, and those of square-planar gold(III) up to 1.9 mm/s off, most of all where the measured one is near zero."}, "notes": ["Spin–orbit coupling is left out, which can move the gradients at and beside Au, Sn and Sb. In our tests it moved some heavy elements' by next to nothing, and Bi's in Bi₂Se₃ by over half.", "The line was fitted to shifts from −1.47 to +2.45 mm/s, so one outside that range may be further off."], "structure": {"cell": {"a": 4.763, "c": 11.223}, "sites": [["Sr", "2g", 0, 0.5, 0.2375], ["Au", "1a", 0, 0, 0], ["Au", "1b", 0.5, 0.5, 0], ["Au", "2g", 0, 0.5, 0.6365], ["Sn", "1c", 0.5, 0.5, 0.5], ["Sn", "2g", 0, 0.5, 0.8744], ["Sb", "1d", 0, 0, 0.5]], "relaxed_in": "r²SCAN", "starting_structure": "a calculated one from the Alexandria database"}, "values": {"sites": {"Au1": {"isomer_shift_mm_per_s": null, "quadrupole_splitting_mm_per_s": -0.87, "Vzz_1e21_V_per_m2": -8.19, "asymmetry": 0, "Vzz_axis": "along c"}, "Au2": {"isomer_shift_mm_per_s": null, "quadrupole_splitting_mm_per_s": -0.89, "Vzz_1e21_V_per_m2": -8.34, "asymmetry": 0, "Vzz_axis": "along c"}, "Au3": {"isomer_shift_mm_per_s": null, "quadrupole_splitting_mm_per_s": -0.65, "Vzz_1e21_V_per_m2": -6.17, "asymmetry": 0.01, "Vzz_axis": "along c (towards a neighbouring Sn)"}}}, "ground_state": {"method": "r²SCAN", "program": "dft", "energy_above_hull_meV_per_atom": 47, "magnetic_order": "none"}, "notes_on_the_results": {"notes": ["The parameters are for atoms at rest. Velocities are for the γ ray of 77.3 keV. The splitting has the sign of eQVzz, for the ground level's tabulated quadrupole moment Q of +547 mb (Stone, IAEA, INDC(NDS)-0833, 2021). A site's number counts its element's sites in the structure's order.", "At Au1 the isomer shift comes out as +2.78 mm/s.", "At Au2 the isomer shift comes out as +2.78 mm/s.", "At Au3 the isomer shift comes out as +3.15 mm/s.", "By Löwdin's projections in the DFT code, Au1's d orbitals hold 9.66 electrons, and dxy + dx²−y² − (dxz + dyz)/2 − dz² is +0.01, with z along the axis of Vzz; Au2's d orbitals hold 9.66 electrons, and dxy + dx²−y² − (dxz + dyz)/2 − dz² is +0.01, with z along the axis of Vzz; Au3's d orbitals hold 9.63 electrons, and dxy + dx²−y² − (dxz + dyz)/2 − dz² is +0.01, with z along the axis of Vzz. These counts move charge from anions to cations, so they compare only between sites with like neighbours, and to about 0.03 electron. A positive imbalance makes Vzz more positive, but uneven p orbitals, which aren't counted, often outweigh it.", "The isomer shift is against a source in Pt, from the density at the nucleus by a straight line that is fitted to the measured shifts of 12 sites. It misses those by nearly a fifth of their range, so the shift isn't given as a value."]}, "run_times": {"this_property": ["r²SCAN single point with electric field gradients (10 atoms, 1,440 k-points): 3.1 min on 4 vCPUs (Intel Xeon).", "r²SCAN single point with electric field gradients on a coarser k-mesh as a check (10 atoms, 726 k-points): 45 s on 4 vCPUs (Intel Xeon).", "r²SCAN single point (10 atoms, 384 k-points): 51 s on 4 vCPUs (AMD EPYC).", "Together these used 19 vCPU-minutes."]}}